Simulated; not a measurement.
{"formula": "La2Pd2Ag3", "space_group": "C2/m", "property": "electric field gradients and quadrupole couplings", "method": {"name": "r²SCAN", "program": "our DFT code", "known_error": "In our tests on 74 crystals, 83 quadrupole couplings of various elements lay typically 10% from the measured ones, and within 25% four times in five, though small ones can be far off."}, "notes": ["The gradients are for atoms at rest. Vzz is the tensor's principal value of largest size. A coupling is the size of eQVzz/h, for the isotope's tabulated quadrupole moment Q (Stone, IAEA, INDC(NDS)-0833, 2021). A site's number counts its element's sites in the structure's order.", "The gradient at Pd is what is left of large parts that cancel. In our repeats of gradients over 0.3 × 10²¹ V/m² that passed our other checks, our DFT code's and VASP's sizes differed by over a quarter at 3 of 36 sites of Pd and 12 of 55 of Pt."], "caution": "Some of these results are doubtful; see the notes after them.", "values": {"sites": {"La": {"Vzz_1e21_V_per_m2": 3.52, "asymmetry": 0.29, "Vzz_axis": "at 64° to its shortest bond (to Pd)", "isotope": "139La", "quadrupole_coupling_size_MHz": 17.5, "highest_NQR_line_MHz": 3.73}, "Pd": {"Vzz_1e21_V_per_m2": 14.5, "asymmetry": 0.67, "isotope": "105Pd", "quadrupole_coupling_size_MHz": 232, "highest_NQR_line_MHz": 64.7}, "Ag1": {"Vzz_1e21_V_per_m2": -12.0, "asymmetry": 0.28}, "Ag2": {"Vzz_1e21_V_per_m2": 7.24, "asymmetry": 0.37}}}, "structure": {"cell": {"a": 10.08, "b": 4.303, "c": 7.207, "beta": 98.27}, "sites": [["La", "4i", 0.3816, 0, 0.6708], ["Pd", "4i", 0.0962, 0, 0.6539], ["Ag", "2a", 0, 0, 0], ["Ag", "4i", 0.3063, 0, 0.1116]], "relaxed_in": "r²SCAN", "starting_structure": "a calculated one from the Alexandria database"}, "ground_state": {"method": "r²SCAN", "program": "our DFT code", "energy_above_hull_meV_per_atom": 36, "magnetic_order": "none"}, "notes_on_the_results": {"notes": ["At Pd, Ag1 and Ag2, a coarser mesh of k-points may change the gradient by up to a quarter, or by 0.04 × 10²¹ V/m² where it is small."]}, "run_times": {"this_property": ["Our DFT code, r²SCAN single point with electric field gradients, 2 runs (7 atoms): 20 s (1,350 k-points) and 36 s (2,916 k-points) on 16 vCPUs (AMD EPYC)."]}}